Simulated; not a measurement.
{"film": "amorphous SiOₓ with x = 1.75", "guest": "Y", "charge": "+1", "method": "Plane-wave PAW DFT in our DFT code, at Γ, in fixed periodic cells with one added atom of the guest. Many starts were proposed by a learned potential, and r²SCAN found every structure here, with a cutoff of 330 eV, coarse grids and a held total spin. Energies are single points at those structures, with a free spin and the program's search for lower electronic states, in r²SCAN, r²SCAN+rVV10 and PBEsol at 570 eV, and in HSE06 and DD-PBE0 at 510 eV. (The cutoffs are smooth, and the program's warnings quote their upper ends, 10% higher.) Another method may prefer another site, spin or path than r²SCAN's. DD-PBE0 is PBE0 with 1/ε∞ of exact exchange, here 0.43. A full shell with a wide gap was tested for a magnetic state only in r²SCAN. There is no spin–orbit coupling, and no thermal or zero-point term. A cell's highest filled and lowest empty Kohn–Sham levels are given where they lie at the guest, shifted for its images, which can put them outside the gap.", "cells": "The film is modelled by 5 periodic cells, with no surface, which were chosen from 12 for a low energy and a wide gap. Each was built from chosen groups, with no dangling bond, by Wooten, Winer and Weaire's bond switching on our own rough springs, at a chosen 2.2 g/cm³, so its chemistry is assumed, and a deposited film has more defects. The learned potential PET-MAD-S 1.6 then relaxed each, with or without a brief anneal, and kept whichever of 30 or more local disturbances lowered it, and r²SCAN+rVV10 relaxed it to zero stress. This record uses 2 of them.", "check_against_measurements": "This film and charge haven't been checked. In the method's main check, which it missed, singly charged ions' barriers in SiO₂ and As₂Se₃ were about a quarter too low. Six looser comparisons were from 56% too low to 31% too high, and four disputed or doubtful measurements were missed by factors of 2 to 9.", "known_errors": "Cells' barriers scatter by a median 21% of their mean. A missed chain leaves a barrier too high, and a missed site too low. Searched twice as hard from another seed, 11 barriers under 2.8 eV moved by a mean of 7% (37% at worst). Higher ones are usually too high: 11 moved by a mean of 12% (39% at worst), mostly downwards. The RPA, at r²SCAN's structures, differed from 113 full shells' barriers by a mean of 4%, and VASP's r²SCAN from 14 barriers by 1%. In cells four times as large, 9 barriers at charge +1 moved by a mean of 1.4%, and 3 other saddles weren't found again. Real films have rarer and deeper traps, and other defects, than a few small cells do.", "film_alone": {"atoms_in_a_cell": {"Si": 40, "O": 70}, "density_g_per_cm3": 2.28, "r²SCAN_permittivity_at_Γ_as_a_median_of_three_cells": {"static": 4.16, "optical": 2.35}, "gap_at_Γ_eV": {"r²SCAN": 4.88, "r²SCAN+rVV10": 4.83, "PBEsol": 4.38, "HSE06": 5.78, "DD-PBE0": 8.06}}, "definitions": "A cell's barrier is the highest top on the lowest chain of hops found that takes the guest from its lowest site to a site at least 10 Å away, and counts from the lowest site. The search, in r²SCAN, pulled the guest from the low sites in many directions, ran elastic bands between some of them, converged the saddles that mattered, and relaxed to both sides of each. The other methods were run only at the first site and r²SCAN's one or two highest tops, so they can miss their own highest. It's that atom's own barrier, with no field and no other defect. The charge is the whole cell's, and the barrier has no correction for its images. The film's strain energy is that of its atoms as they stand, with the guest taken away, over the untouched film. Its lasting change compares the last site with the first, each emptied and relaxed. Two of the film's atoms count as bonded up to 0.33 Å over their covalent radii's sum, unless both are Si, Ge, B or P and they share two or more N, O or C neighbours. A bond is listed as broken or made only if their distance also changes by over 0.5 Å, and a metal's contacts with metals, Si or Ge aren't listed.", "this_charge's_mean_energy_over_the_stablest_at_mid-gap_eV": {"r²SCAN": 0.0, "HSE06": 0.0}, "mean_barrier_eV": {"r²SCAN": 3.43, "r²SCAN+rVV10": 3.41, "PBEsol": 3.1, "HSE06": 3.45, "DD-PBE0": 3.57}, "methods_spread_percent_of_r²SCAN's": 14, "methods_agree_on_the_cells'_order": true, "rates": {"about": "log₁₀ of the rate a second of such a move, from each method's mean barrier, with an assumed prefactor of 10¹³ a second, no field, and the film and the charge unchanged. An error of 0.2 eV is 1.5 powers of ten at 400 °C.", "100 °C": {"r²SCAN": -33.3, "r²SCAN+rVV10": -33.1, "PBEsol": -28.9, "HSE06": -33.6, "DD-PBE0": -35.2, "r²SCAN's_slowest_and_fastest_cells": [-38.5, -28.1]}, "400 °C": {"r²SCAN": -12.7, "r²SCAN+rVV10": -12.5, "PBEsol": -10.2, "HSE06": -12.8, "DD-PBE0": -13.7, "r²SCAN's_slowest_and_fastest_cells": [-15.6, -9.8]}}, "by_cell": {"cell 1": {"search": "13 paths that a learned potential proposed, 526 pulls (85 of them drawing together atoms of the film that had lost a bond) and 14 bands met 278 sites and 71 converged saddles, in 23,329 force calls, of which the last 7,859 gained little or nothing.", "barrier_eV": {"r²SCAN": 3.82, "r²SCAN+rVV10": 3.81, "PBEsol": 3.54, "HSE06": 3.83, "DD-PBE0": 4.06}, "r²SCAN": {"lowest_site": {"film's_bonds_changed": {"broken": {"Si–O": 1}}, "neighbours_Å": "O 2.01, O 2.35, O 2.38, O 2.42, O 2.46, O 2.56, O 2.57", "cell's_moment_μB": 0, "highest_filled_level": {"over_the_film's_valence_edge_eV": 0.02, "share_on_the_guest": 0.01}, "lowest_empty_level": {"over_the_film's_valence_edge_eV": 3.7, "share_on_the_guest": 0.25}, "film's_strain_energy_eV": 8.62, "atoms_within_3.6_Å_of_the_guest_xyz": "O -0.86 0.60 1.72; O 2.28 0.19 0.50; O 0.85 -1.62 1.51; O 1.48 -1.73 -0.83; O 0.33 2.44 -0.15; O -1.95 -1.62 -0.33; O -1.97 1.49 -0.72; Si 2.43 -1.61 0.68; Si -1.18 2.93 -0.64; Si 0.71 -3.07 -1.39; Si -0.99 0.42 3.30; O 1.82 1.13 -2.79; Si -1.40 -3.24 -0.41"}, "highest_top": {"distance_from_the_lowest_site_Å": 4.3, "film's_bonds_changed_since_then": {"made": {"Si–O": 1}}, "neighbours_Å": "O 2.33, O 2.42, O 2.51, Si 2.88, O 3.07, O 3.11", "cell's_moment_μB": 0, "highest_filled_level": {"over_the_film's_valence_edge_eV": 1.08, "share_on_the_guest": 0.32}, "lowest_empty_level": {"over_the_film's_valence_edge_eV": 2.7, "share_on_the_guest": 0.71}, "film's_strain_energy_eV": 4.26, "atoms_within_3.6_Å_of_the_guest_xyz": "O -2.22 -0.71 -0.14; O -1.69 1.70 -0.30; O -0.44 -2.47 0.01; Si -0.75 -0.47 -2.74; Si -1.85 -2.21 -0.83; Si -2.76 0.61 -1.06; O 0.27 0.91 -2.92; O 0.32 1.82 2.50; O -2.25 0.39 -2.55; O 2.07 2.66 0.68; O 0.35 -1.70 3.03; O -1.56 -2.05 -2.38"}, "hops": [{"top_eV": 3.82, "neighbours_at_the_top_Å": "O 2.33, O 2.42, O 2.51, Si 2.88, O 3.07, O 3.11", "next_site_eV": 2.02, "neighbours_there_Å": "O 1.97, O 2.50, O 2.55, O 2.67, O 2.86, Si 2.99", "guest_moves_Å": 5.5, "film's_largest_move_Å": 1.6, "lesser_sites_passed": 8}, {"top_eV": 3.56, "neighbours_at_the_top_Å": "O 2.34, O 2.44, O 2.60, O 3.01, O 3.05", "next_site_eV": 1.3, "neighbours_there_Å": "O 2.00, O 2.59, O 2.65, O 2.75, O 2.77, Si 2.86", "guest_moves_Å": 5.9, "film's_largest_move_Å": 1.7, "lesser_sites_passed": 7}, {"top_eV": 3.13, "neighbours_at_the_top_Å": "O 2.06, O 2.15, O 2.34, O 2.40, O 2.41, O 2.90, O 3.07", "next_site_eV": 1.41, "neighbours_there_Å": "O 1.97, O 2.37, O 2.43, O 2.60, O 2.66, Si 2.87", "guest_moves_Å": 2.8, "film's_largest_move_Å": 1.0, "lesser_sites_passed": 4}, {"top_eV": 3.02, "neighbours_at_the_top_Å": "O 2.01, O 2.33, O 2.51, O 2.54, Si 2.74, O 2.84", "next_site_eV": 1.48, "neighbours_there_Å": "O 2.11, O 2.31, O 2.43, O 2.45, O 2.50, O 2.52", "guest_moves_Å": 3.3, "film's_largest_move_Å": 1.3}, {"top_eV": 2.76, "neighbours_at_the_top_Å": "O 1.97, O 2.37, O 2.50, O 2.85, Si 2.90, O 3.10", "next_site_eV": 1.7, "neighbours_there_Å": "O 2.00, O 2.32, O 2.46, O 2.47, O 2.51, O 2.73, O 2.84", "guest_moves_Å": 4.0, "film's_largest_move_Å": 1.8, "lesser_sites_passed": 3}, {"top_eV": 3.53, "neighbours_at_the_top_Å": "O 1.93, O 2.34, O 2.35, O 2.69, O 2.98", "next_site_eV": 2.39, "neighbours_there_Å": "O 1.97, O 2.41, O 2.54, O 2.63, O 2.64, O 2.69, O 2.96", "guest_moves_Å": 6.8, "film's_largest_move_Å": 1.8, "lesser_sites_passed": 3}], "film's_bonds_changed_at_the_end": {"broken": {"Si–O": 2}, "made": {"Si–O": 2, "Si–Si": 1}}, "lasting_change_in_the_film_eV": 6.5}}, "cell 2": {"search": "13 paths that a learned potential proposed, 543 pulls (94 of them drawing together atoms of the film that had lost a bond) and 17 bands met 226 sites and 70 converged saddles, in 21,135 force calls, of which the last 7,612 gained little or nothing.", "barrier_eV": {"r²SCAN": 3.04, "r²SCAN+rVV10": 3.01, "PBEsol": 2.65, "HSE06": 3.06, "DD-PBE0": 3.08}, "r²SCAN": {"lowest_site": {"film's_bonds_changed": {"broken": {"Si–O": 2}, "made": {"Si–Si": 1}}, "neighbours_Å": "O 2.02, O 2.09, O 2.44, O 2.48, O 2.65, O 2.71", "cell's_moment_μB": 0, "lowest_empty_level": {"over_the_film's_valence_edge_eV": 3.83, "share_on_the_guest": 0.36}, "film's_strain_energy_eV": 9.61, "atoms_within_3.6_Å_of_the_guest_xyz": "O -0.16 1.99 -0.34; O -1.22 0.08 1.69; O 0.46 -1.99 -1.34; O 1.24 0.16 2.14; O 0.50 0.11 -2.60; O 2.71 -0.09 0.07; Si -0.26 0.17 2.97; Si 2.53 -0.69 1.60; Si 1.26 -1.35 -2.62; O 1.87 -2.18 1.53; Si -1.28 3.09 -0.01; O -1.06 -3.25 0.20; O -2.63 2.38 0.57"}, "highest_top": {"distance_from_the_lowest_site_Å": 6.6, "film's_bonds_changed_since_then": {"broken": {"Si–Si": 1}, "made": {"Si–O": 2}}, "neighbours_Å": "O 2.24, O 2.37, O 2.40, O 2.42, O 2.54, O 2.67", "cell's_moment_μB": 0, "lowest_empty_level": {"over_the_film's_valence_edge_eV": 2.92, "share_on_the_guest": 0.47}, "film's_strain_energy_eV": 3.62, "atoms_within_3.6_Å_of_the_guest_xyz": "O -1.32 -1.67 -0.68; O -0.40 -1.64 1.66; O -0.25 2.34 0.46; O 1.41 1.51 -1.25; O 1.87 1.23 1.21; O 2.38 -1.13 0.36; Si 1.37 2.37 0.16; Si -2.26 -0.53 -1.58; Si -1.16 -2.69 0.59; Si 2.65 -0.15 1.64; O -3.24 0.00 -0.30; Si 0.59 1.60 -2.79; O 1.76 -0.74 2.86; O 1.48 -2.91 -1.14; Si 0.54 -1.80 3.06"}, "hops": [{"top_eV": 0.98, "neighbours_at_the_top_Å": "O 2.04, O 2.15, O 2.40, O 2.44, O 2.69, O 2.90", "next_site_eV": 0.2, "neighbours_there_Å": "O 2.05, O 2.25, O 2.28, O 2.46, O 2.53, O 2.89", "guest_moves_Å": 1.0, "film's_largest_move_Å": 1.6}, {"top_eV": 1.68, "neighbours_at_the_top_Å": "O 2.03, O 2.11, O 2.44, O 2.45, O 2.67, Si 3.03", "next_site_eV": 1.05, "neighbours_there_Å": "O 1.99, O 2.44, O 2.65, Si 2.74, O 2.79", "guest_moves_Å": 1.0, "film's_largest_move_Å": 2.1}, {"top_eV": 2.27, "neighbours_at_the_top_Å": "O 2.31, O 2.48, O 2.60, O 2.73", "next_site_eV": 0.36, "neighbours_there_Å": "O 2.00, O 2.52, O 2.61, O 2.70, Si 2.88", "guest_moves_Å": 2.2, "film's_largest_move_Å": 1.1}, {"top_eV": 3.04, "neighbours_at_the_top_Å": "O 2.24, O 2.37, O 2.40, O 2.42, O 2.54, O 2.67", "next_site_eV": 2.43, "neighbours_there_Å": "O 2.10, O 2.33, O 2.34, O 2.36, O 2.52, O 2.77, O 2.83", "guest_moves_Å": 4.5, "film's_largest_move_Å": 1.3, "lesser_sites_passed": 1}, {"top_eV": 2.93, "neighbours_at_the_top_Å": "O 2.25, O 2.32, O 2.33, O 2.35, O 2.75, O 3.05", "next_site_eV": 1.32, "neighbours_there_Å": "O 2.01, O 2.34, O 2.34, O 2.53, O 2.62, Si 2.67", "guest_moves_Å": 1.6, "film's_largest_move_Å": 2.1, "lesser_sites_passed": 2}, {"top_eV": 2.66, "neighbours_at_the_top_Å": "O 2.01, O 2.30, O 2.34, O 2.54, O 2.62, O 2.83", "next_site_eV": 2.45, "neighbours_there_Å": "O 1.97, O 2.32, O 2.33, O 2.44, O 2.62, O 2.80", "guest_moves_Å": 2.6, "film's_largest_move_Å": 0.7}], "film's_bonds_changed_at_the_end": {"broken": {"Si–Si": 1, "Si–O": 1}, "made": {"Si–O": 2}}, "lasting_change_in_the_film_eV": 0.0}}}, "doubts": ["Some of these results are doubtful; see the notes after them."], "notes_on_the_results": {"doubts": ["In cell 1 the guest leaves the film damaged, so a lower way probably exists, which may be a collective one."]}, "run_times": ["further relaxations at one charge, in r²SCAN at the searches' cutoff, in our DFT code, 2 runs (111 atoms): 76 to 99 s each on one H100.", "a stretch of the search for hops, in r²SCAN at the searches' cutoff, in our DFT code, 4 runs (111 atoms): 365 to 1,854 s each on one H100.", "searches for saddles and their ends with a learned potential, and not DFT, 4 runs (111 atoms): 442 to 595 s each on one shared H100.", "saddles from proposed paths, in r²SCAN at the searches' cutoff, in our DFT code, 2 runs (111 atoms): 229 to 266 s each on one H100.", "bands that could complete a lower chain, in r²SCAN at the searches' cutoff, in our DFT code, 2 runs (111 atoms): 28 to 52 s each on one H100.", "single points in r²SCAN, with the search for lower states, in our DFT code, 7 runs (110 to 111 atoms): 58 to 1,591 s each on 8 vCPUs (AMD EPYC 9755).", "single points in r²SCAN, then r²SCAN+rVV10, then PBEsol, with the search for lower states, in our DFT code, 5 runs (111 atoms): 201 to 557 s each on 8 vCPUs (AMD EPYC 9755).", "single points in HSE06, then DD-PBE0, with the search for lower states, in our DFT code, 5 runs (111 atoms): 27 to 49 s each on one H100.", "relaxations of the film with the guest taken out, in r²SCAN at the searches' cutoff, in our DFT code, 2 runs (110 atoms): 344 to 526 s each on 4 vCPUs (AMD EPYC 9755)."]}